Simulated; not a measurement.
{"formula": "NaAc4AuO8", "space_group": "Cmmm", "property": "refractive index and optical absorption", "method": {"name": "r²SCAN by independent particles, moved to HSE06's gap, without excitons, local fields, phonons or spin–orbit coupling", "program": "dft", "known_error": "In our tests on 54 crystals with direct gaps over 1.2 eV, it missed the refractive index measured below the gap by 3% on average, while Abbe numbers were about a quarter too high, and absorption near the edge was often only half the measured."}, "notes": ["If p, d or f levels of Au form a band edge, spin–orbit coupling mixes them, which can brighten a weak or forbidden transition, though not one that parity forbids, and can shrink the spread between polarisations.", "If this gap lies between the filled and the empty d levels of Au, excitations within that shell can absorb light far below it.", "The onsets share the error of HSE06's gap. In our one test on a compound with trivalent Cu, Ag or Au, the mixed-valent AgO, HSE06's gap was a few tenths of an eV narrower than the measured one, though it often overstates other metals' gaps between d levels.", "Coordinates of k are in the reciprocal axes of the conventional cell.", "The remaining notes are on the crystal's structure and ground state.", "In our tests on compounds of Rh, Ir, Pd, Pt or Au with oxygen or a halogen, the gap in r²SCAN was typically 30 to 50% narrower than HSE06's, which may itself be too wide."], "caution": "Some of these results are doubtful; see the notes after them.", "values": {"refractive_index_at_long_wavelengths": 2.02, "electronic_permittivity": 4.07, "refractive_index_at_589_nm": 2.06, "refractive_index_at_589_nm_by_polarisation": {"along a": 2.1, "along b": 1.97, "along c": 2.1}, "birefringence_at_long_wavelengths": 0.114, "birefringence_at_589_nm": 0.13, "abbe_number": 34, "onset_of_direct_absorption_at_1_per_μm_eV": 4.25, "onset_above_band_gap_eV": 0.81, "onset_of_direct_absorption_at_10_per_μm_eV": 5.37, "direct_absorption_at_589_nm_per_μm": 0, "efficiency_of_an_ideal_solar_cell_0.5_μm_thick_by_direct_absorption_percent": 0.2}, "structure": {"cell": {"a": 5.998, "b": 12.905, "c": 6}, "sites": [["Na", "2a", 0, 0, 0], ["Au", "2c", 0.5, 0, 0.5], ["Ac", "4i", 0, 0.3517, 0], ["Ac", "4j", 0, 0.1495, 0.5], ["O", "8m", 0.25, 0.25, 0.2481], ["O", "8o", 0.2625, 0, 0.2632]], "relaxed_in": "r²SCAN", "starting_structure": "a guess, made by putting other elements into another crystal's structure, and relaxing or resizing it with learned potentials"}, "ground_state": {"method": "r²SCAN", "program": "dft", "energy_above_hull_meV_per_atom": 0, "magnetic_order": "none"}, "notes_on_the_results": {"notes": ["Every transition is moved up by 1.23 eV, which makes the least direct gap 3.46 eV, as in HSE06. The band gap in HSE06 is 3.44 eV, and without phonons nothing is absorbed between the two.", "The transition across r²SCAN's least direct gap, at a point near k = (0.51, 0.15, 0.5), is forbidden or nearly so: its Kane energy 2|p|²/m is under 0.01 eV. The first transition at that point whose mean Kane energy is 1 eV or more lies 2.00 eV higher.", "Direct absorption that is under 1 per μm, but can still matter in a thick piece, begins at the least direct gap of 3.46 eV.", "Some polarisation reaches 1 per μm at 4.11 eV, and at 4.44 eV all of them do, a spread of 0.33 eV. By axis, it is first reached at 4.11 eV along a, 4.44 eV along b and 4.13 eV along c.", "Up to 10 eV, the mean ε₂, smoothed by 0.1 eV, has peaks of 3.5 at 6.0 eV, 3.5 at 7.3 eV and 5.1 at 9.6 eV.", "Spin–orbit coupling, which is left out, narrows the least direct gap by 0.08 eV, and may move the onsets by as much.", "In hindsight, the test on AgO probably shows no error of HSE06's."]}, "run_times": {"this_property": ["HSE06 single point with band energies (14 atoms, 36 k-points, bands at 5 k-points): 29 s on 16 vCPUs (Intel Xeon).", "r²SCAN single point with independent-particle optics, 2 runs (14 atoms, 96 k-points): 42 s (1 k-point for the optics, 70 empty bands) and 13 min (96 empty bands, k·p interpolation between the k-points) on 4 vCPUs (Intel Xeon).", "Together these used 64 vCPU-minutes."]}}